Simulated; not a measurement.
{"formula": "NiWO4", "space_group": "P2/c", "property": "the optical frequencies, with the atoms that move in each", "method": {"name": "lattice dynamics at Γ, starting from the crystal as relaxed in r²SCAN+U (U = 2.4 eV on Ni and 3 eV on W)", "program": "our DFT code", "run_in": "r²SCAN+U", "as_run": ["Our DFT code calculated the vibrations at Γ from displacements in r²SCAN+U, for the relaxed crystal, in its magnetic order."], "in_general": "The harmonic frequencies at the zone centre of the primitive cell are calculated in the ground state's own method and magnetic order, for a metal or an insulator. They leave out the longitudinal shift, anharmonicity and the rest of the zone, so they can't show that a crystal is stable. Against 15 or more crystals' measurements, r²SCAN's and HSE06's highest frequency was typically 2 or 3% off, more if soft. Our DFT code gives the force constants, or VASP the forces on displaced atoms, from which our own scripts take them. The scripts impose the crystal's symmetry and the acoustic sum rule, and find the modes."}, "notes": ["Our DFT code calculated the vibrations at Γ from displacements in r²SCAN+U, for the relaxed crystal, in its magnetic order."], "structure": {"cell": {"a": 4.611, "b": 5.674, "c": 4.918, "beta": 89.97}, "sites": [["Ni", "2e", 0, 0.1581, 0.25], ["W", "2f", 0.5, 0.6799, 0.25], ["O", "4g", 0.2421, 0.1227, 0.5967], ["O", "4g", 0.2809, 0.392, 0.068]], "relaxed_in": "r²SCAN+U (U = 2.4 eV on Ni and 3 eV on W)", "starting_structure": "a measured one from the Crystallography Open Database"}, "values": {"lowest_optical_vibration_at_Γ_in_cm⁻¹": 99, "highest_vibration_at_Γ_without_the_longitudinal_shift_in_cm⁻¹": 893}, "notes_on_the_results": {"notes": ["Optical vibrations at Γ in cm⁻¹, each with the element that has the largest share of its kinetic energy: 99 (88% W), 151 (66% W), 176 (49% Ni), 184 (49% Ni), 202 (65% Ni), 217 (71% O), 219 (53% Ni), 225 (78% Ni), 229 (71% Ni), 263 (64% O), 277 (88% O), 294 (43% Ni), 312 (68% O), 312 (97% O), 330 (93% O), 333 (89% O), 353 (95% O), 372 (98% O), 388 (91% O), 424 (98% O), 448 (99% O), 458 (97% O), 510 (99% O), 512 (97% O), 551 (89% O), 551 (99% O), 665 (97% O), 670 (97% O), 699 (97% O), 740 (91% O), 770 (92% O), 860 (99% O), 893 (97% O). In a polar crystal these are the transverse frequencies.", "Each element's frequency in cm⁻¹, if one of its atoms moved in every primitive cell, all in step, with the other atoms held, as a root mean square over sites and directions: Ni 222, W 247 and O 521. The root mean square of all the frequencies at Γ, with the three acoustic ones as zero, is 446 cm⁻¹."]}, "run_times": {"this_calculation": ["Our DFT code, r²SCAN+U finite-difference Γ-point phonons with their ground state (24 atoms, 36 k-points, spin-polarised): 25 min on 16 vCPUs (AMD EPYC)."]}}